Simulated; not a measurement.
{"formula": "Dy2O2Te", "space_group": "I4/mmm", "property": "elastic stiffness", "method": {"name": "r²SCAN, from the stresses under strains of about 1% with the atoms relaxed, at 0 K", "program": "our DFT code", "known_error": "In our tests of r²SCAN on semiconductors and insulators without moments, the bulk modulus was typically 6% from the measured one (167 crystals), and the shear modulus 4%, mostly too high (57)."}, "notes": ["The constants are the independent ones, in Voigt's notation, with x along a and y in the plane of a and b.", "The first three moduli are a polycrystal's, as Hill's means of Reuss's and Voigt's bounds, and they give the sound speeds and the Debye temperature. The hydrostatic bulk modulus is a single crystal's, in the limit of zero pressure. The minimum conductivity is Cahill's estimate of what vibrations alone would carry in the same solid fully disordered, at high temperature, and isn't the crystal's.", "An elastically stable crystal can still have unstable vibrations.", "With 4f held in the core, any softening from those electrons' order or their response to a strain is left out. In our tests on 19 such crystals of trivalent lanthanides, eight of them elements, the bulk modulus was typically 4% from the measured one.", "The values leave out spin–orbit coupling.", "The remaining notes are on the crystal's structure and ground state.", "A real form can lie above another if it is made at high pressure or temperature. DFT can also misrank two forms, as r²SCAN puts rutile above anatase, and hcp Co above bcc.", "Dy is calculated as trivalent, with its 4f electrons held in the core, so their moment and levels are left out. Its PAW file is pslibrary's, regenerated with an added f projector that was set by agreement with VASP.", "The gap in r²SCAN is typically 20 to 30% too narrow, by our tests.", "The ground state's values with spin–orbit coupling are our DFT code's without it, plus the changes that VASP finds in r²SCAN, since our DFT code can't add it with our PAW files that hold 4f electrons in the core."], "caution": "The crystal's structure or ground state is in some doubt; see the notes after the results.", "values": {"bulk_modulus_GPa": 88.8, "shear_modulus_GPa": 44.4, "young_modulus_GPa": 114, "poisson_ratio": 0.29, "elastically_stable": true, "elastic_constants_GPa": {"C11": 204, "C12": 47.3, "C13": 42.9, "C33": 139, "C44": 23.6, "C66": 67.0}, "density_g_per_cm3": 8.46, "hydrostatic_bulk_modulus_GPa": 87.2, "bulk_modulus_bounds_GPa": [87.2, 90.3], "shear_modulus_bounds_GPa": [38.4, 50.4], "universal_anisotropy_index": 1.6, "bulk_over_shear_modulus": 2.0, "young_moduli_along_x_y_z_GPa": [185, 185, 124], "linear_compressibilities_along_x_y_z_per_TPa": [3.07, 3.07, 5.31], "longitudinal_sound_speed_km_per_s": 4.18, "transverse_sound_speed_km_per_s": 2.29, "mean_sound_speed_km_per_s": 2.55, "debye_temperature_K": 285, "minimum_lattice_thermal_conductivity_W_per_m_K": 0.68}, "structure": {"cell": {"a": 3.911, "c": 12.439}, "sites": [["Dy", "4e", 0, 0, 0.3372], ["O", "4d", 0, 0.5, 0.25], ["Te", "2a", 0, 0, 0]], "relaxed_in": "r²SCAN", "starting_structure": "a measured one from the Crystallography Open Database"}, "ground_state": {"method": "r²SCAN", "program": "our DFT code", "energy_above_hull_meV_per_atom": 8, "magnetic_order_without_4f_moments": "none"}, "notes_on_the_results": {"notes": ["The remaining notes are on the crystal's structure and ground state.", "The crystal lies 8 meV per atom above another structure of this formula, one from our own calculations in space group Pnma."]}, "run_times": {"this_property": ["Our DFT code, r²SCAN relaxation in a fixed cell for the elastic constants, 5 runs (5 atoms, 243 k-points): from 9 s (1 step) to 24 s (4 steps) on 4 vCPUs (AMD EPYC), summing to 76 s."]}}